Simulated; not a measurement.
{"formula": "Sr2Au6InAl", "space_group": "C2/m", "property": "Bader charges", "method": {"name": "r²SCAN, with Bader's analysis of the density", "program": "our DFT code", "known_error": "In our tests on over 100 crystals, our DFT code's and VASP's mean charges of an element differed by 0.01 e in the median, and by about 0.3 e at most, in perchlorates, where our DFT code's match a calculation with all the electrons."}, "notes": ["Sites are numbered by element in the order of the structure's list, and are given only where an element's atoms differ by 0.05 e or more.", "A Bader charge is not an oxidation state: in a salt it's usually smaller, and in an alloy it also counts how the atoms share the space.", "Our own script averages the atoms' charges, and gives any maximum of the density on a bond between two like atoms of a non-metal or metalloid to those atoms.", "Electrons between the atoms, as in an electride, count as an atom's unless the density has a maximum there.", "The values leave out spin–orbit coupling."], "values": {"mean_charges_e": {"Sr": 1.5, "Au": -0.89, "In": 0.46, "Al": 1.88}, "charges_of_unlike_sites_e": {"Au1": -0.82, "Au2": -0.92}, "mean_basin_volumes_Å3": {"Sr": 20.3, "Au": 28.5, "In": 21.9, "Al": 7.8}}, "structure": {"cell": {"a": 12.732, "b": 5.684, "c": 8.971, "beta": 131.93}, "sites": [["Sr", "4i", 0.2547, 0, 0.7991], ["Au", "4i", 0.2538, 0, 0.3914], ["Au", "8j", 0.0053, 0.2504, 0.2684], ["In", "2a", 0, 0, 0], ["Al", "2d", 0, 0.5, 0.5]], "relaxed_in": "r²SCAN", "starting_structure": "a calculated one from the Alexandria database"}, "ground_state": {"method": "r²SCAN", "program": "our DFT code", "energy_above_hull_meV_per_atom": 91, "magnetic_order": "none"}, "run_times": {"this_property": ["Our DFT code, r²SCAN single point with Bader charges (10 atoms, 384 k-points): 35 s on 16 vCPUs (Intel Xeon)."]}}